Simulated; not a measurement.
{"property": "formation energy and charge levels of a defect in a 2D semiconductor or insulator", "host": "monolayer ZrNCl (β)", "formula": "ZrNCl", "defect": "an adatom of Cl", "symbol": "Cl_ad", "series": ["Adatoms on monolayer ZrNCl, with what is put in changing", "Monolayers with Cl as an adatom, with the host changing"], "method": "Plane-wave PAW DFT in our DFT code, on a free-standing monolayer that repeats only in its plane, with no symmetry and no vibrations. r²SCAN+rVV10 made 94 rough relaxations in a cell of 72 sites at one k-point, from different sites, remade bonds, random moves and net spins, and from the lowest neutral shapes among 120 relaxations in the learned potential PET-MAD and in another. r²SCAN+rVV10 relaxed the lowest few at each charge in the main cell of 162 sites at Γ, and HSE06, which has no dispersion here, relaxed the lowest few of those, and each charge's shape at the next. r²SCAN+rVV10 also tried HSE06's lowest. rev-vdW-DF2 relaxed only r²SCAN+rVV10's lowest, or failing that HSE06's. Each of these three functionals has its own lattice, which is held. Forces were brought under 0.025 eV/Å. The charges from −2 to +2 were tried. The screened hybrid is a single point on HSE06's structure. It is r²SCAN with a share of exact exchange that follows the sheet's calculated screening, from 16% at short range to 100% at long range. Spin–orbit coupling is only in the values that name it, which are single points with any moment along the normal. Each listed charge's lowest state in the main cell was tested by our DFT code's search for lower electronic states. A charged cell is corrected to a lone defect by our own form of the dielectric-slab correction (after Komsa and others, Phys. Rev. X 4, 031044), with r²SCAN+rVV10's static polarisabilities and the far atoms' potentials.", "lab_check_and_known_error": "This kind missed its lab check for levels, sites and ionisation energies, and passed it for the type of doping. The levels were measured by tunnelling in Mo and W dichalcogenides on substrates, while these sheets are free, and are themselves uncertain by 0.1 to 0.35 eV. With spin–orbit shifts added, HSE06's one-electron levels missed 21 measured depths by 0.30 eV on average (14% of the gap, against a mark of 10%), mostly by being shallower, and ordered 87% of clearly different pairs rightly. Its charge transition levels missed 12 by 0.29 eV (15%), the screened hybrid's by 0.27 (14%), and both ordered only 55% rightly. HSE06 had the measured type of doping in 24 of 26 cases, and the site, shape or spin in 10 of 14, some of them measured on thicker crystals, and two hosts' ionisation energies missed by 3% on average. Before doubtful measurements were set aside those were 25 of 29, 10 of 15 and, for three hosts, 6%. No formation energy was checked against a measurement. In r²SCAN+rVV10, and mostly in Mo and W dichalcogenides, a cell about twice as large moved formation energies and levels by 0.02 eV on average (under 1% of the mean energy or gap), though a shallow carrier's can move by 0.2. In that functional VASP repeated 49 formation energies to 0.02 eV on average (0.7% of their mean size), and 99 levels to under 0.01 eV (0.3% of the gap). In 59 cases from across this kind, a search with three times the starts found an HSE06 state that was over 0.1 eV lower (4% of a typical gap) at 10 of 195 charges, by up to 0.85 eV, though at none in a Mo or W dichalcogenide.", "definitions": "A defect counts as named while its guests stay near their sites and no other atom leaves its own by most of a bond. Other defects of the same atoms, such as swaps, weren't searched in full. Charge transition levels are thermodynamic, between the lowest shapes and spins found at each charge, and include the weakly screened energy of charging a sheet in vacuum. Of the band gaps, only the screened hybrid's and G₀W₀'s have that energy too, so a level just beyond another method's edge (a negative depth) can be inside a free sheet's gap. The screened hybrid's depths can be a few tenths of an eV too large, as its gap is mostly wider than G₀W₀'s and lacks spin–orbit coupling. A substrate or a dielectric would narrow the gap, and make donors and acceptors shallower. A carrier spreads over the cell if its mean weight on the outer half of the atoms is over 60% of that on all. A charge that is only such a carrier isn't counted, and a method that doesn't hold a charge has no value for its levels. A defect that is positive at mid-gap acts as a donor, and one that is negative as an acceptor, while a neutral one may still be a deep trap. There two charges are given where a level lies within 0.1 eV, and a neutral defect's spread carrier counts as given up. The screening length is 2π times the in-plane polarisability. One-electron levels are Kohn–Sham eigenvalues above that method's valence band, aligned by the far atoms with no charge correction. They're among the ten bands on either side of the last filled one, less those that spread over the cell. Without spin or spin–orbit coupling each holds two electrons. HSE06's solid reservoirs have r²SCAN+rVV10's cells, which are scaled to its own minimum unless they hold layers, chains or molecules. In a limit that is rich in one of the host's elements, the monolayer sets the other's, and no further compound is considered. A method in which the monolayer is unstable against its elements has no such limits. Heights count from the bent sheet, and nearest atoms are in Å from the defect's middle, with z along the normal. Moments are Hirshfeld's. A small v is a vacancy.", "notes": ["Cl_ad(0) is counted, in r²SCAN+rVV10 and the runs that start from it, with another shape. There: One Cl lies 2.60 Å beyond the sheet's outer plane of atoms, leaning from its nearest atom, with 1 Cl at 2.75 Å.", "At the charge +2, r²SCAN+rVV10 didn't hold a further hole at the defect.", "At the charge +1 the atoms ended in HSE06 as another defect than when neutral, or didn't settle, so the levels and the stable charges leave it out.", "At the charge -2, r²SCAN+rVV10 didn't hold a further electron at the defect."], "host_values": {"lattice_constants_Å": {"HSE06": [3.604], "r²SCAN+rVV10": [3.604], "rev-vdW-DF2": [3.609]}, "bonds_in_HSE06_Å": {"Zr–N": [2.13, 2.15], "Zr–Cl": [2.75]}, "band_gap_eV": {"HSE06": 2.89, "screened hybrid": 3.88, "r²SCAN+rVV10": 2.19, "rev-vdW-DF2": 1.91, "r²SCAN+rVV10 with spin–orbit coupling": 2.19, "G₀W₀ from r²SCAN, on HSE06's structure": 3.54}, "valence_band_from_the_vacuum_eV": {"HSE06": -7.43, "screened hybrid": -7.97, "r²SCAN+rVV10": -6.95, "rev-vdW-DF2": -6.88, "r²SCAN+rVV10 with spin–orbit coupling": -6.95}, "static_screening_length_in_r²SCAN+rVV10_Å": 63.2, "carriers_trapped_by_the_perfect_sheet": {"about": "In the same cells and methods, the sheet with no defect was searched for a pair of holes or of electrons that traps itself, from joined atoms and broken bonds, and in HSE06 for a single carrier, from a few distortions. A positive depth means that they are lower trapped than in the band, and a negative one that the state is metastable. No barrier to trapping was calculated, and none of this was checked against a measurement.", "states": [{"carriers": "two holes", "structure_in_HSE06": "Of the host's atoms, these have drawn together: N–N from 2.69 to 1.55 Å.", "transition": "(+2/0)", "above_the_valence_band_eV": {"HSE06": -0.13, "screened hybrid": 0.3, "r²SCAN+rVV10": -0.67}}]}, "formation_energy_eV_per_formula_unit": {"HSE06": -5.98, "r²SCAN+rVV10": -6.49, "rev-vdW-DF2": -5.94}}, "formation_energy_when_neutral_eV": {"caution": "Some of these results are doubtful; see the notes after them.", "from Cl₂ gas": {"HSE06": 1.22, "r²SCAN+rVV10": 1.04, "rev-vdW-DF2": 1.05}, "notes_on_the_results": {"caution": ["At the charge 0, r²SCAN+rVV10 has another shape or spin than HSE06, and rev-vdW-DF2 starts from that."]}}, "energy_released_as_the_free_neutral_atom_joins_the_sheet_eV": {"HSE06": 0.08, "r²SCAN+rVV10": 0.27, "rev-vdW-DF2": 0.37}, "charge_with_the_Fermi_level_at_mid_gap": {"r²SCAN+rVV10": "0", "rev-vdW-DF2": "0"}, "charges_stable_within_the_gap": {"HSE06": [0, -1], "screened hybrid": [0, -1]}, "charge_transition_levels": [{"transition": "(0/-1)", "caution": "Some of these results are doubtful; see the notes after them.", "from_the_vacuum_eV": {"HSE06": -4.84, "screened hybrid": -4.87, "r²SCAN+rVV10": -5.06, "rev-vdW-DF2": -5.26, "r²SCAN+rVV10 with spin–orbit coupling": -5.06}, "above_the_valence_band_eV": {"HSE06": 2.58, "screened hybrid": 3.1, "r²SCAN+rVV10": 1.89, "rev-vdW-DF2": 1.61, "r²SCAN+rVV10 with spin–orbit coupling": 1.88}, "below_the_conduction_band_eV": {"HSE06": 0.31, "screened hybrid": 0.78, "r²SCAN+rVV10": 0.3, "rev-vdW-DF2": 0.3, "r²SCAN+rVV10 with spin–orbit coupling": 0.31}, "notes_on_the_results": {"caution": ["At the charge 0, r²SCAN+rVV10 has another shape or spin than HSE06, and rev-vdW-DF2 starts from that."]}}], "agreement_of_the_methods": "HSE06, r²SCAN+rVV10 and rev-vdW-DF2 agree on the sign of the formation energy from the elements, and span 0.18 eV, or 15% of the largest. r²SCAN+rVV10 and rev-vdW-DF2 agree on its charge at mid-gap. From the vacuum, the 4 functionals' (0/-1) levels span 0.42 eV, or 15% of HSE06's gap.", "states": [{"charge": 0, "method": "HSE06", "net_spin_μB": 1, "structure": "One Cl lies 2.81 Å beyond the sheet's outer plane of atoms, leaning from its nearest atom, with 1 Cl at 2.81 Å. No covalent bond's length joins the Cl to the sheet.", "largest_moments_μB": ["Cl 0.86", "Cl 0.10"], "Bader_charges_e": ["Cl -0.10"], "one_electron_levels_in_the_gap_eV": {"HSE06": ["1.57: down, empty, 95% on Cl"], "r²SCAN+rVV10 with spin–orbit coupling": ["0.81: empty"]}, "nearest_atoms": ["Cl 0.00 0.00 5.91", "Cl -0.02 -0.37 3.12", "Cl 1.78 2.75 3.10", "Cl -1.83 2.75 3.10", "Cl 3.58 -0.37 3.10", "Cl -3.63 -0.37 3.10"]}, {"charge": -1, "method": "HSE06", "net_spin_μB": 0, "structure": "One Cl lies 2.63 Å beyond the sheet's outer plane of atoms, in line with a site of N along the normal, with 3 Cl at 3.37 and 3.41 (×2) Å and 3 Zr at 4.87 (×2) and 4.89 Å. No covalent bond's length joins the Cl to the sheet.", "Bader_charges_e": ["Cl -0.82"], "one_electron_levels_in_the_gap_eV": {"HSE06": ["2.69 (×3): filled, 98% on Cl"], "r²SCAN+rVV10 with spin–orbit coupling": ["2.01 (×2): filled", "2.10 (×2): filled", "2.15 (×2): filled"]}, "charge_correction_eV": 1.31, "nearest_atoms": ["Cl 0.00 0.00 5.73", "Cl -1.78 1.04 3.06", "Cl 0.03 -2.10 3.06", "Cl 1.85 1.04 3.06", "Zr -1.76 -1.04 1.32", "Zr 0.03 2.07 1.32", "N 0.03 -0.01 0.85", "Zr 1.83 -1.04 1.32", "Cl -3.58 -2.10 3.09", "Cl 0.03 4.17 3.09"], "next_states_found": [{"higher_by_eV": {"HSE06": 0.0}, "net_spin_μB": 0, "structure": "One Cl lies 2.64 Å beyond the sheet's outer plane of atoms, in line with a site of Zr along the normal, with 3 Cl at 3.40 Å and 1 Zr at 4.41 Å. No covalent bond's length joins the Cl to the sheet."}]}], "lowest_neutral_shapes_of_the_search": [{"method": "r²SCAN+rVV10, roughly, in the small cell", "above_the_lowest_eV": 0.0, "net_spin_μB": 1, "structure": "One Cl lies 2.62 Å beyond the sheet's outer plane of atoms, leaning from its nearest atom, with 1 Cl at 2.76 Å. No covalent bond's length joins the Cl to the sheet."}, {"method": "r²SCAN+rVV10, roughly, in the small cell", "above_the_lowest_eV": 0.0, "net_spin_μB": 1, "structure": "One Cl lies 2.61 Å beyond the sheet's outer plane of atoms, leaning from its nearest atom, with 1 Cl at 2.76 Å. No covalent bond's length joins the Cl to the sheet."}, {"method": "r²SCAN+rVV10, roughly, in the small cell", "above_the_lowest_eV": 0.0, "net_spin_μB": 1, "structure": "One Cl lies 2.62 Å beyond the sheet's outer plane of atoms, leaning from its nearest atom, with 1 Cl at 2.76 Å. No covalent bond's length joins the Cl to the sheet."}], "run_times": ["r²SCAN+rVV10 single point in our DFT code (72 atoms): 18 s on 4 vCPUs (AMD EPYC).", "r²SCAN+rVV10 rough relaxations of the search, up to eight in turn, in our DFT code, 18 runs (73 atoms): 262 to 18,007 s each on 4 vCPUs (AMD EPYC, AMD EPYC 9755, Intel Xeon).", "relaxations with a learned potential, and not DFT (73 atoms): 12 s on one shared H100.", "relaxations with the learned potential PET-MAD, and not DFT (73 atoms): 231 s on 16 vCPUs (Intel Xeon).", "r²SCAN+rVV10 single point in our DFT code, 5 runs (162 to 163 atoms): 46 to 163 s each on 16 vCPUs (AMD EPYC, AMD EPYC 9755).", "r²SCAN+rVV10 relaxation in our DFT code, 13 runs (163 atoms): 138 to 5,773 s each on 16 vCPUs (AMD EPYC, Intel Xeon, Intel Xeon 6975P-C, Intel Xeon Platinum 8488C).", "HSE06 single point in our DFT code (162 atoms): 19 s on one H200.", "HSE06 relaxation in our DFT code, 12 runs (163 atoms): 18 to 69 s each on one H100.", "HSE06 search for a lower electronic state in our DFT code, 4 runs (163 atoms): 52 to 165 s each on one H100.", "r²SCAN+rVV10 search for a lower electronic state in our DFT code, 6 runs (163 atoms): 378 to 1,610 s each on 16 vCPUs (AMD EPYC 9755, Intel Xeon 6975P-C).", "screened hybrid single point in our DFT code (162 atoms): 34 s on one H200.", "screened hybrid single point with a search for a lower electronic state in our DFT code, 3 runs (163 atoms): 58 to 151 s each on one H100.", "rev-vdW-DF2 single point in our DFT code (162 atoms): 36 s on 16 vCPUs (AMD EPYC).", "rev-vdW-DF2 relaxation with a search for a lower electronic state in our DFT code, 3 runs (163 atoms): 158 to 420 s each on 16 vCPUs (AMD EPYC 9755).", "r²SCAN+rVV10 spin–orbit single point in our DFT code (162 atoms): 17 s on one H200.", "r²SCAN+rVV10 spin–orbit single point with a search for a lower electronic state in our DFT code, 3 runs (163 atoms): 29 to 37 s each on one H100."]}